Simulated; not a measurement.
{"formula": "PtCu4", "space_group": "I4/m", "property": "optical response and colour of a metal", "method": {"name": "r²SCAN", "program": "dft", "known_error": "In our tests on 21 metals, its reflectance near 633 nm missed the measured one by 4 percentage points in the median, but by 19 to 28 in copper, TiN and AuAl₂, and in an earlier test by 38 in VN."}, "notes": ["The spectrum is that of independent particles, without local fields or spin–orbit coupling. The free electrons' damping isn't calculated, but taken as 0.1 eV. The transitions between bands are smeared by 0.1 eV, and their lifetimes, which would smooth peaks and dips, are left out.", "A reflectance is a flat surface's at normal incidence, and the colour is that of its mirror reflection in daylight. They and ε are means over polarisations. The film is free-standing and has that mean ε, and the sunlight is AM1.5G. The sphere is far smaller than the wavelength, and a value for a range is a mean over photon energy.", "r²SCAN puts the filled d bands of Cu too high, so any transitions from them begin too low, in a true metal by some tenths of an eV.", "The lowest plasmon is taken as the first energy at which ε₁ rises through zero with an ε₂ under 2, or under 5 if that zero is sharp."], "values": {"unscreened_plasma_energy_of_free_electrons_eV": 6.71, "least_unscreened_plasma_energy_over_polarisations_eV": 6.58, "polarisation_of_plasmon_and_onset": "none, as they are those of the mean ε", "lowest_plasmon_eV": null, "interband_onset_eV": null, "reflectance_percent": {"450 nm": 55, "550 nm": 61, "633 nm": 64, "650 nm": 64}, "permittivity_at_633_nm": {"ε1": -9.1, "ε2": 16}, "interband_ε2": {"0.5 eV": 63, "0.75 eV": 37, "1 eV": 20, "1.25 eV": 18, "1.5 eV": 17, "2 eV": 15, "3 eV": 10, "5 eV": 4.6}, "plasmonic_quality_−ε1/ε2_at_633_nm": 0.55, "colour_CIELAB": {"L*": 82, "a*": 0, "b*": 5, "C*": 5}, "sunlight_absorbed_by_an_opaque_piece_percent": 31, "daylight_through_a_10_nm_film_percent": 28, "width_of_hyperbolic_range_eV": 0.0, "absorption_of_a_small_sphere_in_water_um2_per_um3": {"400 to 700 nm": 20, "700 to 1350 nm": 4.7}, "mean_interband_ε2_from_800_to_2500_nm": 27}, "structure": {"cell": {"a": 5.759, "c": 3.716}, "sites": [["Pt", "2a", 0, 0, 0], ["Cu", "8h", 0.1967, 0.4042, 0]], "relaxed_in": "r²SCAN", "starting_structure": "a calculated one from the Alexandria database"}, "ground_state": {"method": "r²SCAN", "program": "dft", "energy_above_hull_meV_per_atom": 20, "magnetic_order": "none"}, "notes_on_the_results": {"notes": ["The free electrons' plasma energy is 6.71 eV (6.8 across c and 6.6 along c). The mean ε₁ first rises through zero at 5.05 eV, but with an ε₂ of 4.7 that is too damped to count as a plasmon. With such a loss a zero counts only if its width is under a fifth of its energy, and this one's width is 2.16 eV. The mean ε has no plasmon up to 24 eV.", "Up to 8 eV, the mean ε₂ of the transitions between bands has a local peak of 6.7 at 5.6 eV. It is already over 1 at 0.3 eV, the lowest energy that is looked at, so no onset is given.", "Between 0.5 and 5 eV, a small sphere of it in water absorbs with its most prominent peak at 4.60 eV, where its cross-section for each volume is 81 μm² per μm³ and ε is −1.4 + 4.6i. The sphere's plasmon needs ε₁ near −3.5 and a small ε₂.", "From 7.43 eV to 8 eV, the highest that is looked at, ε₁ is negative for one polarisation and positive for another. But to count as hyperbolic it has to be larger in size than ε₂ in both, and no such range is 0.05 eV wide. Within that stretch it comes nearest at 7.99 eV, where ε is −0.17 + 3.4i across c and 0.18 + 3.4i along c."]}, "run_times": {"this_property": ["r²SCAN single point with independent-particle optics (5 atoms, 1,215 k-points, 75 bands, k·p interpolation between the k-points): 84 s on 4 vCPUs (AMD EPYC)."]}}